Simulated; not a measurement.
{"formula": "Cs2Ce2HfS6", "space_group": "C2/m", "property": "refractive index and optical absorption", "method": {"name": "r²SCAN+rVV10 by independent particles, moved to HSE06's gap, without excitons, local fields, phonons or spin–orbit coupling", "program": "dft", "known_error": "We have no test on magnets, and in our tests on 54 other crystals with direct gaps over 1.2 eV, it missed the refractive index measured below the gap by 3% on average."}, "notes": ["Spin–orbit coupling, which is left out, splits a partly filled f shell, and may change the gap and this spectrum markedly.", "The onsets share the error of HSE06's gap. We have no test on such magnets, and in our tests on 44 magnetic insulators of 3d metals HSE06 missed the measured gap by 0.7 eV on average.", "Coordinates of k are in the reciprocal axes of the conventional cell.", "The remaining notes are on the crystal's structure and ground state.", "r²SCAN leaves the 4f electron of trivalent Ce at the Fermi level, which can make an insulator a metal. A partly filled 4f shell has several states in r²SCAN, and a calculation can end in one that is up to 0.1 eV per atom above the lowest.", "Beside the open 4f shell of trivalent Ce, Eu or Yb, the gap in r²SCAN+rVV10 usually opens at the 4f levels, and was 4 to 8 times too narrow in our tests on five oxides.", "r²SCAN+rVV10 can choose the wrong magnetic order, or give one to a crystal that really has none."], "caution": "Some of these results are doubtful; see the notes after them.", "values": {"refractive_index_at_long_wavelengths": 2.03, "electronic_permittivity": 4.13, "refractive_index_at_589_nm": 2.09, "refractive_index_at_589_nm_by_polarisation": {"perpendicular to the ab plane": 2.0, "along b": 2.14, "along a": 2.14}, "birefringence_at_long_wavelengths": 0.116, "birefringence_at_589_nm": 0.14, "abbe_number": 20, "onset_of_direct_absorption_at_1_per_μm_eV": 2.94, "onset_above_band_gap_eV": 0.16, "onset_of_direct_absorption_at_10_per_μm_eV": 5.27, "direct_absorption_at_589_nm_per_μm": 0, "efficiency_of_an_ideal_solar_cell_0.5_μm_thick_by_direct_absorption_percent": 4.7}, "structure": {"cell": {"a": 7.063, "b": 12.087, "c": 8.477, "beta": 106.6}, "sites": [["Cs", "4g", 0, 0.1717, 0], ["Ce", "4h", 0, 0.3338, 0.5], ["Hf", "2c", 0, 0, 0.5], ["S", "4i", 0.2396, 0, 0.3214], ["S", "8j", 0.2141, 0.1523, 0.6792]], "relaxed_in": "r²SCAN+rVV10", "starting_structure": "a calculated one from the Alexandria database"}, "ground_state": {"method": "r²SCAN+rVV10", "program": "dft", "energy_above_hull_meV_per_atom": 32, "magnetic_order": "ferromagnetic", "kind_of_order_is_decided_in_this_method": false}, "notes_on_the_results": {"notes": ["Every transition is moved up by 2.21 eV, which makes the least direct gap 2.81 eV, as in HSE06. The band gap in HSE06 is 2.78 eV, and without phonons nothing is absorbed between the two. The spectrum's run in the DFT code moved the transitions up by 1.75 eV, and our own script moved them from there to HSE06's direct gap, keeping their dipoles and finding the change in ε₁ by the Kramers–Kronig relation.", "The transition across r²SCAN+rVV10's least direct gap, at the zone-boundary point k = (0, 1, 0), is weak: its Kane energy 2|p|²/m is 0.02 eV, as a mean over polarisations. That is summed over the 2 transitions within about 0.03 eV of the lowest. The first transition at that point whose mean Kane energy is 1 eV or more lies 2.32 eV higher.", "Some polarisation reaches 1 per μm at 2.85 eV, and at 3.54 eV all of them do, a spread of 0.69 eV. The first polarisation lies at 22° from a and the last nearly perpendicular to the ab plane, 64° apart. In between, the strongest absorption falls back to 1.8 per μm, at 3.36 eV.", "Up to 10 eV, the mean ε₂, smoothed by 0.1 eV, has peaks of 0.44 at 3.1 eV, 6.8 at 5.7 eV, 5.0 at 6.4 eV and 6.6 at 9.0 eV.", "The mean indices, the absorption, its onsets and the efficiency are from n and k averaged over the three principal polarisations, whose permittivities are the eigenvalues of the complex tensor. The electronic permittivity is the mean of those eigenvalues in the static limit, and so needn't be the mean index squared.", "Sunlight (AM1.5G) offers 3.3 mA/cm² above the band gap of 2.78 eV, of which a film 500 nm thick on a mirror, with no reflection at its front, absorbs 2.1. With only the radiative loss of a perfect absorber with that gap, a film's efficiency would be 4.7%. That is as uncertain as the absorption near the edge.", "The shift exceeds the gap that it corrects, so the strength of the absorption near the edge is uncertain. Where that absorption is strong, the index is uncertain too, even at long wavelengths. In a magnet one shift for all transitions is crude, and those within an ion's own shell, which colour many such crystals, are missing. r²SCAN+rVV10 misplaces the f levels of Ce, so the transitions from or to them are unreliable.", "The remaining notes are on the crystal's structure and ground state.", "The magnetic order is undecided, since the lowest states are too close to rank with confidence.", "The magnetic order is in doubt, since the runs that ranked the orders may have filled the orbitals differently.", "Two rougher runs on one structure, from the same starting spins, ended 33 meV per atom apart, probably in different states of the electrons, so the differences between the crystal's magnetic orders are in doubt.", "A run with spin–orbit coupling can settle in several states, so it was started both afresh and from the saved density of a run without the coupling. The start from the density gives the values with the coupling, since it ended 69 meV per Ce atom below the fresh start, which had a gap of 0.59 eV. These starts can't rule out a still lower state. Each run that read the density was on the DFT code, and its time includes a repeat of the run that saved it."]}, "run_times": {"this_property": ["HSE06 single point with band energies, 2 runs (11 atoms, 3×3×3 k-mesh, bands at 6 k-points, spin-polarised): 7.8 to 20 min each on 16 vCPUs (Intel Xeon).", "PBEsol+U single point (11 atoms, 8 k-points, spin-polarised): 29 s on 4 vCPUs (Intel Xeon).", "PBEsol+U single point (11 atoms, 8 k-points, spin-polarised): 9 s on 16 vCPUs (Intel Xeon).", "PBEsol+U search for the lowest filling of the orbitals (11 atoms, 8 k-points, spin-polarised, light settings): 42 s on 4 vCPUs (Intel Xeon).", "r²SCAN+rVV10 single point with independent-particle optics, 2 runs (11 atoms, 135 k-points, spin-polarised): 83 s (1 k-point for the optics, 48 empty bands) and 8.4 min (90 empty bands, k·p interpolation between the k-points) on 16 vCPUs (AMD EPYC).", "Together these used 10 vCPU-hours.", "Of these, the runs added for an absorption spectrum (methods run: r²SCAN+rVV10) used 2.6 vCPU-hours.", "A calculation may also rest on runs that weren't added for it."]}}